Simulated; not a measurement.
{"formula": "YbAgGe", "space_group": "P-62m", "property": "relaxed structure and ground state", "method": {"name": "PBE+D3", "program": "dft", "in_general": "The crystal is relaxed with density functional theory in a plane-wave PAW code, using PBE+D3, with spin. That is PBE, a GGA functional, with the D3(BJ) correction for dispersion forces. DFT starts from a learned potential's guess (PET-MAD or PET-OMat) where that lies near the starting structure, and from the starting structure too where the guess goes far. A few collinear magnetic orders are tried wherever a moment survives, and the relaxation keeps the starting symmetry unless such an order lowers it. All this is at 0 K, for perfectly ordered crystals, without zero-point energy, spin–orbit coupling or a Hubbard U."}, "notes": ["Yb's 4f electrons are in the valence. Functionals often place such levels poorly, and we haven't tested PBE+D3 on them."], "values": {"volume_Å3_per_atom": 20.11, "density_g_per_cm3": 9.73, "formation_energy_eV_per_atom": -0.55, "band_gap_eV": 0.0, "magnetic_order": "none"}, "structure": {"cell": {"a": 7.045, "c": 4.212}, "sites": [["Yb", "3f", 0.4214, 0, 0], ["Ag", "3g", 0.7534, 0, 0.5], ["Ge", "1a", 0, 0, 0], ["Ge", "2d", "1/3", "2/3", 0.5]], "relaxed_in": "PBE+D3", "starting_structure": "a measured one from the Crystallography Open Database", "before_relaxation": {"space_group": "P-62m", "cell": {"a": 7.052, "c": 4.139}, "sites": [["Yb", "3f", 0.4184, 0, 0], ["Ag", "3g", 0.7499, 0, 0.5], ["Ge", "1a", 0, 0, 0], ["Ge", "2d", "1/3", "2/3", 0.5]]}}, "measured": ["Measured at an unlisted temperature: a = 7.052 Å and c = 4.139 Å (Zeitschrift für Kristallographie 212, 58, 1997; COD 8103393). The relaxed volume is 1.6% larger. In the measured cell, the relaxed fractional coordinates put every atom within 0.03 Å of its measured place."], "notes_on_the_results": {"notes": ["Relaxed YbAgGe: space group P-62m, 9 atoms in the primitive cell, 20.11 Å³ per atom, 9.73 g/cm³", "Neighbours: Yb has 5 Ge (1 at 2.97 and 4 at 2.98 Å), 6 Ag (2 at 3.15 and 4 at 3.33 Å) and 4 Yb at 3.65 Å. Ag has 4 Ge (2 at 2.71 and 2 at 2.73 Å), 2 Ag at 3.01 Å and 6 Yb (2 at 3.15 and 4 at 3.33 Å). Ge1 has 6 Ag at 2.73 Å and 3 Yb at 2.97 Å. Ge2 has 3 Ag at 2.71 Å and 6 Yb at 2.98 Å.", "Formation energy: −0.550 eV per atom, from fcc Yb (space group Fm-3m), fcc Ag (space group Fm-3m) and Ge (space group Fd-3m).", "Magnetism: no moments. No lower state came from starting with parallel or opposed spins.", "Band gap (PBE+D3): none, so it is a metal. The density of states at the Fermi level, averaged over about 0.1 eV, is 1.16 per eV per atom."]}, "run_times": {"this_calculation": ["PBE+D3 single point, 11 runs: from 6 s (9 atoms, 250 k-points, light settings) to 2.1 min (9 atoms, 225 k-points, spin-polarised, light settings) on 4 vCPUs, summing to 8.7 min.", "PBE+D3 single point, 3 runs (18 atoms, spin-polarised, light settings): from 47 s (162 k-points) to 1.9 min (180 k-points) on 16 vCPUs, summing to 4.4 min.", "PBE+D3 relaxation (9 atoms, 225 k-points, 6 steps): 82 s on 4 vCPUs (AMD EPYC).", "PBE+D3 single point with band energies (9 atoms, 360 k-points, bands at 134 k-points): 1.8 min on 4 vCPUs (Intel Xeon).", "s-dftd3, D3 dispersion energies at several volumes (9 atoms): 1 s on 4 vCPUs (Intel Xeon).", "Together these used 2.0 vCPU-hours."]}}